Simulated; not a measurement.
{"formula": "TlOsF6", "space_group": "R-3m", "property": "Bader charges", "method": {"name": "r²SCAN, with Bader's analysis of the density", "program": "our DFT code", "known_error": "In our tests on over 100 crystals, our DFT code's and VASP's mean charges of an element differed by 0.01 e in the median, and by about 0.3 e at most, in perchlorates, where our DFT code's match a calculation with all the electrons."}, "notes": ["A Bader charge is not an oxidation state: in a salt it's usually smaller, and in an alloy it also counts how the atoms share the space.", "Our own script averages the atoms' charges, and gives any maximum of the density on a bond between two like atoms of a non-metal or metalloid to those atoms.", "The values leave out spin–orbit coupling.", "The remaining notes are on the crystal's structure and ground state.", "With spin–orbit coupling a gap in r²SCAN is usually too narrow, so it needn't be nearer the real one than the gap without.", "The magnetic orders were compared without spin–orbit coupling, which is strong on Os, and can change which is lowest.", "r²SCAN can choose the wrong magnetic order, or give one to a crystal that really has none."], "caution": "The crystal's structure or ground state is in some doubt; see the notes after the results.", "values": {"mean_charges_e": {"Tl": 0.95, "Os": 2.74, "F": -0.61}, "mean_basin_volumes_Å3": {"Tl": 31.5, "Os": 10.4, "F": 15.5}}, "structure": {"cell": {"a": 5.524, "c": 15.351}, "sites": [["Tl", "3a", 0, 0, 0], ["Os", "3b", 0, 0, 0.5], ["F", "18h", 0.1601, 0.8399, 0.4281]], "relaxed_in": "r²SCAN", "starting_structure": "a calculated one from the Alexandria database"}, "ground_state": {"method": "r²SCAN", "program": "our DFT code", "energy_above_hull_meV_per_atom": 30, "magnetic_order": "antiferromagnetic"}, "notes_on_the_results": {"notes": ["The remaining notes are on the crystal's structure and ground state.", "The crystal lies 30 meV per atom above another structure of this formula, one from our own calculations in space group R-3.", "Without a U, the gap in r²SCAN of a compound with moments on an open d shell can be several times too narrow."]}, "run_times": {"this_property": ["Our DFT code, r²SCAN single point with Bader charges (16 atoms, 200 k-points, spin-polarised): 35 s on 16 vCPUs (Intel Xeon)."]}}